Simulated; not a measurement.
{"material": "amorphous Hf₇₄Si₂₆ oxynitride with 43% N", "nominal_atomic_percent": {"Hf": 27.97, "N": 26.75, "O": 35.46, "Si": 9.83}, "how_its_cells_were_made": "The learned potential PET-MAD-S 1.6 cooled 6 melts of about 100 atoms (starting temperature 4200 to 4500 K) at 93 to 99 K/ps, with its pressure corrected to DFT's, to 45% of their starting temperature, and then to 300 K in a few ps. VASP, in r²SCAN+rVV10 without spin, then relaxed each glass's atoms and volume at 0 K. Springs kept the hot anions from pairing. So fast a quench leaves more disorder than a real glass has, and the composition may really crystallise or unmix.", "cell": "Number 2 of 6. One cell's values scatter about the glass's.", "atoms_in_the_cell": {"Hf": 29, "N": 28, "O": 36, "Si": 10}, "structure": {"method": "A learned potential's quench, last relaxed in r²SCAN+rVV10 by our DFT code.", "cubic_cell_side_angstrom": 10.77, "positions_angstrom": {"Hf": [[3.65, 9.43, 0.35], [10.59, 5.48, 2.62], [9.65, 6.04, 6.03], [10.49, 9.15, 0.9], [4.82, 4.57, 6.56], [1.87, 6.77, 7.6], [1.92, 10.39, 8.56], [9.09, 3.68, 0.47], [9.57, 6.54, 9.4], [2.74, 9.68, 5.57], [5.34, 7.38, 4.33], [9.5, 0.32, 9.16], [7.43, 6.52, 1.44], [4.72, 7.12, 9.6], [3.43, 4.13, 9.65], [0.14, 3.34, 8.49], [1.85, 7.74, 2.73], [0.24, 1.72, 5.79], [5.77, 1.95, 0.91], [2.05, 4.5, 5.11], [7.41, 9.54, 0.39], [6.76, 0.92, 5.37], [3.73, 2.28, 3.62], [7.7, 8.54, 6.75], [6.96, 4.34, 3.63], [8.51, 0.9, 2.78], [5.5, 9.84, 8.54], [3.92, 5.52, 1.98], [8.92, 8.66, 3.77]], "N": [[7.28, 7.69, 4.98], [1.66, 5.72, 1.5], [9.53, 2.62, 6.77], [6.64, 2.51, 7.01], [9.82, 8.05, 5.6], [2.67, 6.05, 9.34], [0.16, 5.71, 7.61], [5.88, 5.96, 2.55], [3.94, 2.91, 5.51], [10.54, 3.48, 1.81], [0.28, 5.36, 4.59], [3.55, 9.01, 9.08], [4.09, 0.38, 1.81], [1.6, 3.05, 6.77], [5.61, 8.74, 10.64], [1.69, 3.04, 9.86], [3.3, 7.46, 0.69], [1.37, 8.83, 7.21], [3.1, 0.52, 7.05], [8.49, 5.14, 2.43], [10.5, 7.56, 2.43], [1.8, 9.53, 1.66], [7.77, 5.54, 10.38], [1.73, 1.62, 1.81], [8.04, 10.5, 4.42], [6.64, 0.22, 1.79], [3.15, 5.65, 6.46], [4.18, 2.98, 8.09]], "O": [[9.47, 2.32, 9.71], [5.39, 3.04, 2.59], [8.56, 6.99, 7.74], [10.2, 1.67, 3.74], [6.34, 3.28, 9.69], [9.42, 9.79, 7.43], [0.39, 10.53, 5.56], [10.29, 4.76, 9.97], [0.27, 9.98, 9.82], [2.62, 0.33, 3.98], [7.49, 2.37, 4.08], [5.61, 5.39, 8.39], [7.68, 2.48, 1.27], [5.7, 5.28, 5.0], [5.08, 8.92, 3.02], [9.11, 0.02, 0.44], [4.71, 5.28, 0.04], [4.29, 8.51, 5.67], [6.03, 7.97, 8.09], [7.56, 10.2, 9.22], [3.14, 4.18, 3.29], [3.46, 6.73, 3.52], [2.65, 0.5, 10.32], [6.43, 10.28, 6.8], [3.81, 2.75, 0.43], [1.69, 8.47, 4.48], [1.49, 2.66, 4.17], [8.12, 4.57, 5.54], [7.69, 8.38, 2.14], [0.58, 7.4, 10.29], [8.88, 8.05, 10.68], [9.85, 10.1, 2.62], [5.21, 0.61, 4.17], [8.1, 4.42, 8.1], [0.41, 1.07, 8.06], [5.5, 1.02, 9.44]], "Si": [[2.42, 0.14, 2.36], [1.92, 6.6, 0.05], [8.09, 3.44, 6.77], [10.66, 9.25, 6.44], [2.33, 1.96, 0.2], [6.93, 4.77, 9.18], [5.72, 2.31, 8.46], [0.55, 2.42, 2.8], [3.12, 2.21, 6.89], [5.35, 10.47, 2.77]]}}, "density": {"method": "The volume that VASP's r²SCAN+rVV10 gave after the learned potential's quench.", "known_error": "It was 4% from the measured density (root mean square) in 45 oxide glasses and dense films.", "g_per_cm3": 8.54}, "thermal_conductivity": {"method": "Calculated by the harmonic theory of Allen and Feldman, in r²SCAN+rVV10 without spin, by our plane-wave PAW DFT code. That relaxed the cell's atoms again at its volume, to 0.003 eV/Å, and found its force constants by perturbation theory, at 500 eV and Γ. They were interpolated to 4×4×4 wavevectors, with the long-ranged forces of the Born charges. A mode's diffusivity sums its couplings to the others by the heat flux, and we gave that sum's delta function a Gaussian's standard deviation of 1.2 meV, which is four spacings of the lower half of the modes. The modes have Bose–Einstein statistics, and the structure is frozen at every temperature. Anharmonicity, the long free paths of sound waves, any electrons' heat and a film's interfaces are left out.", "known_error": "It usually reads low, and it failed its check on films. For about 55 bulk oxide glasses at room temperature, it gave a median 0.8 of the measured value, and 0.65 to 1.1 for eight in ten. About a quarter of those were measured as diffusivities, which we multiplied by our own heat capacities. For 19 oxide and nitride films the median was 0.8 too, but that range was 0.5 to 1.6, and it predicted the changes between one laboratory's films no better than assuming none. In–Zn and In–Ga–Zn oxides read 0.45 to 0.75, and no oxide of Hf or Zr could be checked. Other temperatures are nearly unchecked, and the cold values can be much lower still, as Si₃N₄'s was at 100 K.", "at_300_k_w_per_m_k": 0.731, "along_x_y_and_z_at_300_k_w_per_m_k": [0.737, 0.742, 0.715], "by_temperature_w_per_m_k": {"100 K": 0.359, "150 K": 0.491, "200 K": 0.594, "250 K": 0.673, "300 K": 0.731, "400 K": 0.808, "500 K": 0.852, "600 K": 0.88}}, "dielectric_response": {"method": "Perturbation theory in r²SCAN+rVV10 by our DFT code, on a shifted 2×2×2 mesh, with the ions' part from the harmonic modes at Γ. One soft mode can dominate that part in a cell.", "known_error": "These weren't themselves checked against measurements. In 356 oxide cells both constants were a median 2% above those of a method in VASP, whose static constant erred by about 25% against measured oxides. That one was 1.6 to 1.8 times too high for five of nine films with much La or Zr, and only 0.4 to 0.6 of the four highest measured constants, those of Nb₂O₅, SrTa₂O₆, LaLuO₃ and a bismuth borate.", "electronic_dielectric_constant": 5.24, "static_dielectric_constant": 19.0, "mean_born_charges_e": {"Hf": 4.84, "N": -2.99, "O": -2.54, "Si": 3.45}}, "run_times": ["r²SCAN+rVV10 relaxation, perturbation theory with a field and Allen–Feldman sums in our DFT code (103 atoms): 862 s on 16 vCPUs (AMD EPYC)."]}